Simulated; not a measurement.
{"series": "Core levels after adsorption of HfCp(NMe2)3 on the bare (100) faces of group IV", "what_changes": "the crystal", "about": "These values are gathered from the members' own records, and the series may have further members that aren't given here. A pair of members is compared in the methods that have both. The methods disagree on it if two put it in opposite orders, each by more than any stated margin, and it's otherwise too close to tell if one is within that margin. Signs are counted likewise. A percentage is null where the mean size is within the margin. Agreement between methods doesn't show that they're right.", "quantities": [{"quantity": "Hf 4f7/2 binding energy from the clean face's vacuum level, in eV", "methods_and_checks": ["Plane-wave PAW DFT in VASP 6.6.1, as the difference of total energies with and without a core hole, corrected on a surface for the hole's periodic images. Each functional takes the same structure, which r²SCAN+rVV10 in our DFT code relaxed, mostly from a learned potential's proposal. Each element's binding energies are tied to one measured line, so the functionals' agreement on their size shows little, and it's their changes between members that test them. The runs have a frozen core, and on our test molecules r²SCAN's 2p shifts of Al, Si, P and S were on average 6 to 7% larger than all-electron PySCF's, by up to 0.6 eV, and some metals' were off by as large a share or more. A small shift whose initial- and final-state parts nearly cancel can be off by a larger one. A member with unlike atoms of an element gives the sort that its note names. Unless the quantity names an element, that atom can be of another element from one member to the next, as the one that binds comes first. Outside metals each face has its own zero, its vacuum level, so a change of binding energy between faces includes that of their potentials, and spectra wouldn't show it as it stands. Members can differ in their site and coverage, and their own records have the known errors."], "members": [{"member": "bare Si(100), with buckled dimers (p(2×2))", "note": "4f7/2 of Hf in HfCp(NMe2)3, bonded to 3 N and 5 C, and to Si of the surface; its own record has a doubt; its sort is unchecked against measurements. Its energy was slow to settle, probably as electrons drifted into a level that the hole pulls down, so every functional's value may include some or all of that transfer.", "HSE06": 21.56, "PBEsol": 21.24}, {"member": "bare Si₀.₅Ge₀.₅(100), with buckled dimers (p(2×2))", "note": "4f7/2 of Hf in HfCp(NMe2)3, bonded to 3 N and 5 C, and to Ge of the surface; its own record has a doubt; its sort is unchecked against measurements. Its energy was slow to settle, probably as electrons drifted into a level that the hole pulls down, so every functional's value may include some or all of that transfer.", "HSE06": 21.58, "PBEsol": 21.24}, {"member": "bare Ge(100), with buckled dimers (p(2×2))", "note": "4f7/2 of Hf in HfCp(NMe2)3, bonded to 3 N and 5 C, and to Ge of the surface; its own record has a doubt; its sort is unchecked against measurements. Its energy was slow to settle, probably as electrons drifted into a level that the hole pulls down, so every functional's value may include some or all of that transfer.", "HSE06": 21.23, "PBEsol": 20.91}]}, {"quantity": "shift from free HfCp(NMe2)3's Hf bonded to 3 N and 5 C, in eV", "methods_and_checks": ["Plane-wave PAW DFT in VASP 6.6.1, as the difference of total energies with and without a core hole, corrected on a surface for the hole's periodic images. Each functional takes the same structure, which r²SCAN+rVV10 in our DFT code relaxed, mostly from a learned potential's proposal. Each element's binding energies are tied to one measured line, so the functionals' agreement on their size shows little, and it's their changes between members that test them. The runs have a frozen core, and on our test molecules r²SCAN's 2p shifts of Al, Si, P and S were on average 6 to 7% larger than all-electron PySCF's, by up to 0.6 eV, and some metals' were off by as large a share or more. A small shift whose initial- and final-state parts nearly cancel can be off by a larger one. A member with unlike atoms of an element gives the sort that its note names. Unless the quantity names an element, that atom can be of another element from one member to the next, as the one that binds comes first. Outside metals each face has its own zero, its vacuum level, so a change of binding energy between faces includes that of their potentials, and spectra wouldn't show it as it stands. Members can differ in their site and coverage, and their own records have the known errors."], "members": [{"member": "bare Si(100), with buckled dimers (p(2×2))", "note": "4f7/2 of Hf in HfCp(NMe2)3, bonded to 3 N and 5 C, and to Si of the surface; counted from free HfCp(NMe2)3's Hf bonded to 3 N and 5 C; its own record has a doubt; its sort is unchecked against measurements. Its energy was slow to settle, probably as electrons drifted into a level that the hole pulls down, so every functional's value may include some or all of that transfer.", "HSE06": 1.17, "PBEsol": 1.07}, {"member": "bare Si₀.₅Ge₀.₅(100), with buckled dimers (p(2×2))", "note": "4f7/2 of Hf in HfCp(NMe2)3, bonded to 3 N and 5 C, and to Ge of the surface; counted from free HfCp(NMe2)3's Hf bonded to 3 N and 5 C; its own record has a doubt; its sort is unchecked against measurements. Its energy was slow to settle, probably as electrons drifted into a level that the hole pulls down, so every functional's value may include some or all of that transfer.", "HSE06": 1.19, "PBEsol": 1.07}, {"member": "bare Ge(100), with buckled dimers (p(2×2))", "note": "4f7/2 of Hf in HfCp(NMe2)3, bonded to 3 N and 5 C, and to Ge of the surface; counted from free HfCp(NMe2)3's Hf bonded to 3 N and 5 C; its own record has a doubt; its sort is unchecked against measurements. Its energy was slow to settle, probably as electrons drifted into a level that the hole pulls down, so every functional's value may include some or all of that transfer.", "HSE06": 0.84, "PBEsol": 0.74}]}, {"quantity": "N 1s binding energy from the clean face's vacuum level, in eV", "methods_and_checks": ["Plane-wave PAW DFT in VASP 6.6.1, as the difference of total energies with and without a core hole, corrected on a surface for the hole's periodic images. Each functional takes the same structure, which r²SCAN+rVV10 in our DFT code relaxed, mostly from a learned potential's proposal. Each element's binding energies are tied to one measured line, so the functionals' agreement on their size shows little, and it's their changes between members that test them. The runs have a frozen core, and on our test molecules r²SCAN's 2p shifts of Al, Si, P and S were on average 6 to 7% larger than all-electron PySCF's, by up to 0.6 eV, and some metals' were off by as large a share or more. A small shift whose initial- and final-state parts nearly cancel can be off by a larger one. A member with unlike atoms of an element gives the sort that its note names. Unless the quantity names an element, that atom can be of another element from one member to the next, as the one that binds comes first. Outside metals each face has its own zero, its vacuum level, so a change of binding energy between faces includes that of their potentials, and spectra wouldn't show it as it stands. Members can differ in their site and coverage, and their own records have the known errors."], "members": [{"member": "bare Si(100), with buckled dimers (p(2×2))", "note": "1s of N in HfCp(NMe2)3, bonded to 2 C and Hf, and to Si of the surface; its own record has a doubt; its sort is unchecked against measurements", "r²SCAN": 404.58, "HSE06": 404.64, "PBEsol": 404.62}, {"member": "bare Si₀.₅Ge₀.₅(100), with buckled dimers (p(2×2))", "note": "1s of N in HfCp(NMe2)3, bonded to 2 C and Hf, and to Si of the surface; its own record has a doubt; its sort is unchecked against measurements", "r²SCAN": 404.37, "HSE06": 404.39, "PBEsol": 404.4}, {"member": "bare Ge(100), with buckled dimers (p(2×2))", "note": "1s of N in HfCp(NMe2)3, bonded to 2 C and Hf, and to Ge of the surface; its own record has a doubt; its sort is unchecked against measurements", "r²SCAN": 403.83, "HSE06": 403.86, "PBEsol": 403.88}], "agreement": {"margin": 0.1, "all methods": {"on_each_member's_sign": {"agree": 3, "disagree": 0}, "on_each_pair's_order": {"agree": 3, "disagree": 0}}, "HSE06 against r²SCAN": {"on_each_member's_sign": {"agree": 3, "disagree": 0}, "on_each_pair's_order": {"agree": 3, "disagree": 0}, "mean_difference": 0.0367, "mean_absolute_difference_as_percent_of_the_mean_size": 0.0, "mean_absolute_difference_in_changes_between_members_as_percent_of_their_mean_size": 5.3}, "PBEsol against r²SCAN": {"on_each_member's_sign": {"agree": 3, "disagree": 0}, "on_each_pair's_order": {"agree": 3, "disagree": 0}, "mean_difference": 0.04, "mean_absolute_difference_as_percent_of_the_mean_size": 0.0, "mean_absolute_difference_in_changes_between_members_as_percent_of_their_mean_size": 2.7}}}, {"quantity": "shift from free HfCp(NMe2)3's N bonded to 2 C and Hf, in eV", "methods_and_checks": ["Plane-wave PAW DFT in VASP 6.6.1, as the difference of total energies with and without a core hole, corrected on a surface for the hole's periodic images. Each functional takes the same structure, which r²SCAN+rVV10 in our DFT code relaxed, mostly from a learned potential's proposal. Each element's binding energies are tied to one measured line, so the functionals' agreement on their size shows little, and it's their changes between members that test them. The runs have a frozen core, and on our test molecules r²SCAN's 2p shifts of Al, Si, P and S were on average 6 to 7% larger than all-electron PySCF's, by up to 0.6 eV, and some metals' were off by as large a share or more. A small shift whose initial- and final-state parts nearly cancel can be off by a larger one. A member with unlike atoms of an element gives the sort that its note names. Unless the quantity names an element, that atom can be of another element from one member to the next, as the one that binds comes first. Outside metals each face has its own zero, its vacuum level, so a change of binding energy between faces includes that of their potentials, and spectra wouldn't show it as it stands. Members can differ in their site and coverage, and their own records have the known errors."], "members": [{"member": "bare Si(100), with buckled dimers (p(2×2))", "note": "1s of N in HfCp(NMe2)3, bonded to 2 C and Hf, and to Si of the surface; counted from free HfCp(NMe2)3's N bonded to 2 C and Hf (the mean of 3 such atoms, at 402.88 eV in r²SCAN, which lie from 402.71 to 402.98); its own record has a doubt; its sort is unchecked against measurements", "r²SCAN": 1.7, "HSE06": 1.77, "PBEsol": 1.54}, {"member": "bare Si₀.₅Ge₀.₅(100), with buckled dimers (p(2×2))", "note": "1s of N in HfCp(NMe2)3, bonded to 2 C and Hf, and to Si of the surface; counted from free HfCp(NMe2)3's N bonded to 2 C and Hf (the mean of 3 such atoms, at 402.88 eV in r²SCAN, which lie from 402.71 to 402.98); its own record has a doubt; its sort is unchecked against measurements", "r²SCAN": 1.5, "HSE06": 1.52, "PBEsol": 1.32}, {"member": "bare Ge(100), with buckled dimers (p(2×2))", "note": "1s of N in HfCp(NMe2)3, bonded to 2 C and Hf, and to Ge of the surface; counted from free HfCp(NMe2)3's N bonded to 2 C and Hf (the mean of 3 such atoms, at 402.88 eV in r²SCAN, which lie from 402.71 to 402.98); its own record has a doubt; its sort is unchecked against measurements", "r²SCAN": 0.95, "HSE06": 0.99, "PBEsol": 0.8}], "agreement": {"margin": 0.1, "all methods": {"on_each_member's_sign": {"agree": 3, "disagree": 0}, "on_each_pair's_order": {"agree": 3, "disagree": 0}}, "HSE06 against r²SCAN": {"on_each_member's_sign": {"agree": 3, "disagree": 0}, "on_each_pair's_order": {"agree": 3, "disagree": 0}, "mean_difference": 0.0433, "mean_absolute_difference_as_percent_of_the_mean_size": 3.1, "mean_absolute_difference_in_changes_between_members_as_percent_of_their_mean_size": 6.7}, "PBEsol against r²SCAN": {"on_each_member's_sign": {"agree": 3, "disagree": 0}, "on_each_pair's_order": {"agree": 3, "disagree": 0}, "mean_difference": -0.163, "mean_absolute_difference_as_percent_of_the_mean_size": 11.8, "mean_absolute_difference_in_changes_between_members_as_percent_of_their_mean_size": 4.0}}}, {"quantity": "C 1s binding energy from the clean face's vacuum level, in eV", "methods_and_checks": ["Plane-wave PAW DFT in VASP 6.6.1, as the difference of total energies with and without a core hole, corrected on a surface for the hole's periodic images. Each functional takes the same structure, which r²SCAN+rVV10 in our DFT code relaxed, mostly from a learned potential's proposal. Each element's binding energies are tied to one measured line, so the functionals' agreement on their size shows little, and it's their changes between members that test them. The runs have a frozen core, and on our test molecules r²SCAN's 2p shifts of Al, Si, P and S were on average 6 to 7% larger than all-electron PySCF's, by up to 0.6 eV, and some metals' were off by as large a share or more. A small shift whose initial- and final-state parts nearly cancel can be off by a larger one. A member with unlike atoms of an element gives the sort that its note names. Unless the quantity names an element, that atom can be of another element from one member to the next, as the one that binds comes first. Outside metals each face has its own zero, its vacuum level, so a change of binding energy between faces includes that of their potentials, and spectra wouldn't show it as it stands. Members can differ in their site and coverage, and their own records have the known errors."], "members": [{"member": "bare Si(100), with buckled dimers (p(2×2))", "note": "1s of C in HfCp(NMe2)3, bonded to 3 H and N; the mean of 1 at 290.60 and 5 at 291.15 in r²SCAN; its own record has a doubt; its sort is unchecked against measurements", "r²SCAN": 291.06, "HSE06": 291.07, "PBEsol": 290.91}, {"member": "bare Si₀.₅Ge₀.₅(100), with buckled dimers (p(2×2))", "note": "1s of C in HfCp(NMe2)3, bonded to 3 H and N; its own record has a doubt; its sort is unchecked against measurements", "r²SCAN": 290.85, "HSE06": 290.83, "PBEsol": 290.69}, {"member": "bare Ge(100), with buckled dimers (p(2×2))", "note": "1s of C in HfCp(NMe2)3, bonded to 3 H and N; its own record has a doubt; its sort is unchecked against measurements", "r²SCAN": 290.52, "HSE06": 290.53, "PBEsol": 290.35}], "agreement": {"margin": 0.1, "all methods": {"on_each_member's_sign": {"agree": 3, "disagree": 0}, "on_each_pair's_order": {"agree": 3, "disagree": 0}}, "HSE06 against r²SCAN": {"on_each_member's_sign": {"agree": 3, "disagree": 0}, "on_each_pair's_order": {"agree": 3, "disagree": 0}, "mean_difference": 0.0, "mean_absolute_difference_as_percent_of_the_mean_size": 0.0, "mean_absolute_difference_in_changes_between_members_as_percent_of_their_mean_size": 5.6}, "PBEsol against r²SCAN": {"on_each_member's_sign": {"agree": 3, "disagree": 0}, "on_each_pair's_order": {"agree": 3, "disagree": 0}, "mean_difference": -0.16, "mean_absolute_difference_as_percent_of_the_mean_size": 0.1, "mean_absolute_difference_in_changes_between_members_as_percent_of_their_mean_size": 3.7}}}, {"quantity": "shift from free HfCp(NMe2)3's C bonded to 3 H and N, in eV", "methods_and_checks": ["Plane-wave PAW DFT in VASP 6.6.1, as the difference of total energies with and without a core hole, corrected on a surface for the hole's periodic images. Each functional takes the same structure, which r²SCAN+rVV10 in our DFT code relaxed, mostly from a learned potential's proposal. Each element's binding energies are tied to one measured line, so the functionals' agreement on their size shows little, and it's their changes between members that test them. The runs have a frozen core, and on our test molecules r²SCAN's 2p shifts of Al, Si, P and S were on average 6 to 7% larger than all-electron PySCF's, by up to 0.6 eV, and some metals' were off by as large a share or more. A small shift whose initial- and final-state parts nearly cancel can be off by a larger one. A member with unlike atoms of an element gives the sort that its note names. Unless the quantity names an element, that atom can be of another element from one member to the next, as the one that binds comes first. Outside metals each face has its own zero, its vacuum level, so a change of binding energy between faces includes that of their potentials, and spectra wouldn't show it as it stands. Members can differ in their site and coverage, and their own records have the known errors."], "members": [{"member": "bare Si(100), with buckled dimers (p(2×2))", "note": "1s of C in HfCp(NMe2)3, bonded to 3 H and N; the mean of 1 at -0.15 and 5 at 0.39 in r²SCAN; counted from free HfCp(NMe2)3's C bonded to 3 H and N; its own record has a doubt; its sort is unchecked against measurements", "r²SCAN": 0.3, "HSE06": 0.3, "PBEsol": 0.18}, {"member": "bare Si₀.₅Ge₀.₅(100), with buckled dimers (p(2×2))", "note": "1s of C in HfCp(NMe2)3, bonded to 3 H and N; counted from free HfCp(NMe2)3's C bonded to 3 H and N; its own record has a doubt; its sort is unchecked against measurements", "r²SCAN": 0.09, "HSE06": 0.07, "PBEsol": -0.04}, {"member": "bare Ge(100), with buckled dimers (p(2×2))", "note": "1s of C in HfCp(NMe2)3, bonded to 3 H and N; counted from free HfCp(NMe2)3's C bonded to 3 H and N; its own record has a doubt; its sort is unchecked against measurements", "r²SCAN": -0.23, "HSE06": -0.24, "PBEsol": -0.38}], "agreement": {"margin": 0.1, "all methods": {"on_each_member's_sign": {"agree": 2, "disagree": 0, "too_close_to_tell": 1}, "on_each_pair's_order": {"agree": 3, "disagree": 0}}, "HSE06 against r²SCAN": {"on_each_member's_sign": {"agree": 2, "disagree": 0, "too_close_to_tell": 1}, "on_each_pair's_order": {"agree": 3, "disagree": 0}, "mean_difference": -0.01, "mean_absolute_difference_as_percent_of_the_mean_size": 4.8, "mean_absolute_difference_in_changes_between_members_as_percent_of_their_mean_size": 3.8}, "PBEsol against r²SCAN": {"on_each_member's_sign": {"agree": 2, "disagree": 0, "too_close_to_tell": 1}, "on_each_pair's_order": {"agree": 3, "disagree": 0}, "mean_difference": -0.133, "mean_absolute_difference_as_percent_of_the_mean_size": 64.5, "mean_absolute_difference_in_changes_between_members_as_percent_of_their_mean_size": 5.7}}}, {"quantity": "shift from free HfCp(NMe2)3's C bonded to H, 2 C and Hf, in eV", "methods_and_checks": ["Plane-wave PAW DFT in VASP 6.6.1, as the difference of total energies with and without a core hole, corrected on a surface for the hole's periodic images. Each functional takes the same structure, which r²SCAN+rVV10 in our DFT code relaxed, mostly from a learned potential's proposal. Each element's binding energies are tied to one measured line, so the functionals' agreement on their size shows little, and it's their changes between members that test them. The runs have a frozen core, and on our test molecules r²SCAN's 2p shifts of Al, Si, P and S were on average 6 to 7% larger than all-electron PySCF's, by up to 0.6 eV, and some metals' were off by as large a share or more. A small shift whose initial- and final-state parts nearly cancel can be off by a larger one. A member with unlike atoms of an element gives the sort that its note names. Unless the quantity names an element, that atom can be of another element from one member to the next, as the one that binds comes first. Outside metals each face has its own zero, its vacuum level, so a change of binding energy between faces includes that of their potentials, and spectra wouldn't show it as it stands. Members can differ in their site and coverage, and their own records have the known errors."], "members": [{"member": "bare Si(100), with buckled dimers (p(2×2))", "note": "1s of C in HfCp(NMe2)3, bonded to H, 2 C and Hf; counted from free HfCp(NMe2)3's C bonded to H, 2 C and Hf; its own record has a doubt; its sort is unchecked against measurements. Its energy was slow to settle, probably as electrons drifted into a level that the hole pulls down, so every functional's value may include some or all of that transfer.", "HSE06": 0.39, "PBEsol": 0.36}, {"member": "bare Si₀.₅Ge₀.₅(100), with buckled dimers (p(2×2))", "note": "1s of C in HfCp(NMe2)3, bonded to H, 2 C and Hf; counted from free HfCp(NMe2)3's C bonded to H, 2 C and Hf; its own record has a doubt; its sort is unchecked against measurements. Its energy was slow to settle, probably as electrons drifted into a level that the hole pulls down, so every functional's value may include some or all of that transfer.", "HSE06": 0.36, "PBEsol": 0.32}, {"member": "bare Ge(100), with buckled dimers (p(2×2))", "note": "1s of C in HfCp(NMe2)3, bonded to H, 2 C and Hf; counted from free HfCp(NMe2)3's C bonded to H, 2 C and Hf; its own record has a doubt; its sort is unchecked against measurements. Its energy was slow to settle, probably as electrons drifted into a level that the hole pulls down, so every functional's value may include some or all of that transfer.", "HSE06": 0.18, "PBEsol": 0.13}]}, {"quantity": "shift from the substrate's own line, of a surface atom that the species has changed, in eV", "methods_and_checks": ["Plane-wave PAW DFT in VASP 6.6.1, as the difference of total energies with and without a core hole, corrected on a surface for the hole's periodic images. Each functional takes the same structure, which r²SCAN+rVV10 in our DFT code relaxed, mostly from a learned potential's proposal. Each element's binding energies are tied to one measured line, so the functionals' agreement on their size shows little, and it's their changes between members that test them. The runs have a frozen core, and on our test molecules r²SCAN's 2p shifts of Al, Si, P and S were on average 6 to 7% larger than all-electron PySCF's, by up to 0.6 eV, and some metals' were off by as large a share or more. A small shift whose initial- and final-state parts nearly cancel can be off by a larger one. A member with unlike atoms of an element gives the sort that its note names. Unless the quantity names an element, that atom can be of another element from one member to the next, as the one that binds comes first. Outside metals each face has its own zero, its vacuum level, so a change of binding energy between faces includes that of their potentials, and spectra wouldn't show it as it stands. Members can differ in their site and coverage, and their own records have the known errors."], "members": [{"member": "bare Si(100), with buckled dimers (p(2×2))", "note": "2p3/2 of surface Si bonded to 3 Si, and to N of the species; its own record has a doubt; its sort is unchecked against measurements", "r²SCAN": 0.52, "HSE06": 0.54, "PBEsol": 0.46}, {"member": "bare Si₀.₅Ge₀.₅(100), with buckled dimers (p(2×2))", "note": "2p3/2 of surface Si bonded to 3 Ge, and to N of the species; its own record has a doubt; its sort is unchecked against measurements", "HSE06": 0.44, "PBEsol": 0.38}, {"member": "bare Ge(100), with buckled dimers (p(2×2))", "note": "3d5/2 of surface Ge bonded to 3 Ge, and to N of the species; its own record has a doubt; its sort is unchecked against measurements", "r²SCAN": 0.3, "HSE06": 0.35, "PBEsol": 0.23}]}]}